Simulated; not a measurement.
{"formula": "CaLaSn", "space_group": "I4/mmm", "property": "surface energy and work function", "of": {"face": "(1 0 1)", "termination": "half a plane of Ca, with La at 0.81 Å beneath it as cut"}, "method": {"name": "r²SCAN on a slab", "program": "dft", "known_error": "In our r²SCAN tests, work functions were 0.2 eV too low on average and up to 0.7 (37 faces of 16 crystals), and five elements' mean surface energies within 21% of measurement; compounds' are untested."}, "notes": ["The surface stress is rough: in our test on one face of a metal, it went from 0.8 to 1.9 N/m with the mesh and the thickness.", "The cut leaves half of one plane on each side, and a face that ends in a whole plane can have very different values.", "The cut breaks 9.2 Ca–La (3.88 Å), 9.2 La–Sn (3.45 Å), 4.6 Ca–Ca (3.39 Å) and 4.6 Ca–Sn (3.38 Å) bonds per nm², for the two new faces together.", "The slab is bare and stoichiometric. A learned potential (PET-OMat) chose its cut and starting positions, from which r²SCAN relaxed it. A reconstruction may have been missed, and no other thickness was tried.", "The values leave out spin–orbit coupling."], "structure": {"cell": {"a": 4.79, "c": 17.477}, "sites": [["Ca", "4c", 0, 0.5, 0], ["La", "4e", 0, 0, 0.1743], ["Sn", "4e", 0, 0, 0.3637]], "relaxed_in": "r²SCAN", "starting_structure": "a guess, made by putting other elements into another crystal's structure, and relaxing or resizing it with learned potentials", "slab": {"atoms": 36, "thickness_A": 13.9, "surface_cell": {"a": 4.79, "b": 18.12, "gamma": 90.0}}}, "values": {"surface_energy_J_per_m2": 0.9, "work_function_eV": 2.56, "tensile_surface_stress_averaged_over_directions_N_per_m": 0.5, "outer_atoms_move_out_from_slab_middle_A": {"Ca": 0.21}}, "ground_state": {"method": "r²SCAN", "program": "dft", "energy_above_hull_meV_per_atom": 0, "magnetic_order": "none"}, "notes_on_the_results": {"notes": ["Another cut of this face gives 0.92 J/m², as the mean of its two sides."]}, "run_times": {"this_property": ["The learned potential PET-OMat, first guess at the structure, which DFT may not use (6 atoms): 9 s on 4 vCPUs (AMD EPYC).", "The learned potential PET-OMat, screening and relaxations of candidate slabs, 3 runs (at most 112 atoms): from 26 s (1 face) to 4.0 min (12 faces) on 16 vCPUs, summing to 5.1 min.", "r²SCAN relaxation in a fixed cell, 5 runs (cell with vacuum): from 12 s (12 atoms, 64 k-points, 4 steps) to 2.0 min (48 atoms, 16 k-points, 6 steps) on 16 vCPUs (AMD EPYC), summing to 6.3 min.", "r²SCAN single point, 4 runs: from 44 s (12 atoms, 144 k-points, cell with vacuum) to 2.5 min (6 atoms, 1,080 k-points) on 4 vCPUs (Intel Xeon), summing to 7.1 min.", "r²SCAN single point, 6 runs: from 27 s (12 atoms, 540 k-points) to 1.7 min (48 atoms, 36 k-points, cell with vacuum) on 16 vCPUs, summing to 7.1 min.", "Together these used 5.4 vCPU-hours.", "These runs were for 5 cuts of its faces together."]}}